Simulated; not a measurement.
{"formula": "Sc2MgO", "space_group": "R-3m", "property": "optical response and colour of a metal", "method": {"name": "r²SCAN", "program": "dft", "known_error": "In our tests on 21 metals, its reflectance near 633 nm missed the measured one by 4 percentage points in the median, but by 19 to 28 in copper, TiN and AuAl₂, and in an earlier test by 38 in VN."}, "notes": ["The spectrum is that of independent particles, without local fields or spin–orbit coupling. The free electrons' damping isn't calculated, but taken as 0.1 eV. The transitions between bands are smeared by 0.1 eV, and their lifetimes, which would smooth peaks and dips, are left out.", "A reflectance is a flat surface's at normal incidence, and the colour is that of its mirror reflection in daylight. They and ε are means over polarisations. The film is free-standing and has that mean ε, and the sunlight is AM1.5G. The sphere is far smaller than the wavelength, and a value for a range is a mean over photon energy.", "The lowest plasmon is taken as the first energy at which ε₁ rises through zero with an ε₂ under 2, or under 5 if that zero is sharp. The strongest peak of energy loss can lie far higher. Over 8 eV ε₁ often grazes zero, so the plasmon can be many eV wide, and another zero could have counted. Its energy hasn't been tested against measurement."], "values": {"unscreened_plasma_energy_of_free_electrons_eV": 3.09, "least_unscreened_plasma_energy_over_polarisations_eV": 2.66, "polarisation_of_plasmon_and_onset": "across c", "lowest_plasmon_eV": 8.4, "interband_onset_eV": null, "reflectance_percent": {"450 nm": 52, "550 nm": 51, "633 nm": 52, "650 nm": 52}, "permittivity_at_633_nm": {"ε1": -0.02, "ε2": 15}, "interband_ε2": {"0.5 eV": 41, "0.75 eV": 50, "1 eV": 28, "1.25 eV": 26, "1.5 eV": 17, "2 eV": 15, "3 eV": 8.5, "5 eV": 5.6}, "plasmonic_quality_−ε1/ε2_at_633_nm": 0.0, "colour_CIELAB": {"L*": 77, "a*": 2, "b*": -1, "C*": 2}, "sunlight_absorbed_by_an_opaque_piece_percent": 43, "daylight_through_a_10_nm_film_percent": 30, "width_of_hyperbolic_range_eV": 0.0, "absorption_of_a_small_sphere_in_water_um2_per_um3": {"400 to 700 nm": 23, "700 to 1350 nm": 6.5}, "mean_interband_ε2_from_800_to_2500_nm": 33}, "structure": {"cell": {"a": 3.229, "c": 22.915}, "sites": [["Sc", "6c", 0, 0, 0.2194], ["Mg", "3a", 0, 0, 0], ["O", "3b", 0, 0, 0.5]], "relaxed_in": "r²SCAN", "starting_structure": "a calculated one from the Alexandria database"}, "ground_state": {"method": "r²SCAN", "program": "dft", "energy_above_hull_meV_per_atom": 60, "magnetic_order": "none"}, "notes_on_the_results": {"notes": ["The DFT code found the electrons' ground state again for the spectrum, with its own PAW datasets, at the structure that an earlier build had relaxed. The spectrum's ε₁ includes, at each photon energy, the part from the empty bands above those that are summed, and from the atoms' cores where their datasets allow that.", "The free electrons' plasma energy is 3.09 eV (3.3 across c and 2.7 along c). The plasmon is given for light polarised across c, where the crystal conducts best. That polarisation's ε₁ first rises through zero at 0.43 eV, but with an ε₂ of 59 that is too damped to count as a plasmon. The lowest zero that is sharp, or has little loss, is the plasmon at 8.40 eV. By axis, the lowest plasmons are: none under 8 eV (a zero at 0.43 eV is too damped) across c and 4.29 eV (a zero at 0.47 eV is too damped) along c.", "Up to 8 eV, the mean ε₂ of the transitions between bands has local peaks of 52 at 0.7 eV and 6.9 at 4.6 eV. For light polarised across c, the ε₂ of the transitions between bands is already over 1 at 0.3 eV, the lowest energy that is looked at, so no onset is given. A clear window, in which it stays under 1 just above the plasmon, is looked for only where the plasmon lies under 5 eV.", "At 633 nm, by axis, ε is −3.9 + 11i across c and 7.7 + 23i along c.", "Between 0.5 and 5 eV, a small sphere of it in water absorbs with its most prominent peak at 3.42 eV, where its cross-section for each volume is 70 μm² per μm³ and ε is −3.6 + 4.0i for the polarisation that absorbs most. By 5 eV that cross-section has risen further, to 85. The sphere's plasmon needs ε₁ near −3.5 and a small ε₂.", "From 7.08 eV to 8 eV, the highest that is looked at, ε₁ is negative for one polarisation and positive for another, and that is the widest of several such stretches. But to count as hyperbolic it has to be larger in size than ε₂ in both, and no such range is 0.05 eV wide. Within that stretch it comes nearest at 7.40 eV, where ε is −0.60 + 2.1i across c and 0.87 + 1.3i along c.", "ε₁ only grazes zero at the plasmon of 8.40 eV, so a small change in ε₁ would remove that crossing. At energies just above the plasmon it stays under 0.01, and it turns negative again at 8.41 eV. Its widest positive stretch after that is from 12.83 eV to the spectrum's end, at 23.09 eV."]}, "run_times": {"this_property": ["r²SCAN single point with independent-particle optics (4 atoms, 1,024 k-points, 33 empty bands, k·p interpolation between the k-points): 41 s on 16 vCPUs (Intel Xeon)."]}}